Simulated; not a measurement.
{"formula": "TiRu5Ga4", "space_group": "P4/mmm", "property": "magnetic ground state among collinear orders", "method": {"name": "r²SCAN", "program": "dft", "known_error": "On metals with no moment on V to Ni or in an f shell in our tests, it told rightly whether a magnet has a net moment or is an antiferromagnet in 4 of 7, gave moments to 7 of 18 that have no magnetic order, and made weak magnets' moments several times too large. Its competing phases and elements may have used any of our builds. Put on one zero, their energies agreed within 0.13 meV per atom in nine of ten, but about one magnetic run in fifty ended in another state."}, "notes": ["The moments are spins alone, and a site's is that within a sphere whose radius is about 0.4 of its atom's shortest bond.", "A label such as Ru1 counts that element's sites, in the structure's order."], "caution": "Some of these results are doubtful; see the notes after them.", "structure": {"cell": {"a": 3.026, "c": 14.93}, "sites": [["Ti", "1a", 0, 0, 0], ["Ru", "1d", 0.5, 0.5, 0.5], ["Ru", "2h", 0.5, 0.5, 0.1015], ["Ru", "2h", 0.5, 0.5, 0.3002], ["Ga", "2g", 0, 0, 0.2011], ["Ga", "2g", 0, 0, 0.3999]], "relaxed_in": "r²SCAN", "starting_structure": "a calculated one from the Alexandria database"}, "values": {"magnetic_order": "ferromagnetic", "kind_of_order_is_decided_in_this_method": false, "net_moment_μB_per_formula_unit": 0.49, "magnetisation_T": 0.042, "site_moments_μB": {"Ru1": 0.2, "Ru3": 0.12}, "spin_polarisation_at_fermi_level_percent": -7, "list_of_orders": [{"order": "parallel spins", "energy_meV_per_magnetic_atom": 0}, {"order": "spins opposed in all of the Ru1–Ru1 pairs at 14.93 Å", "energy_meV_per_magnetic_atom": 0.5}, {"order": "no moments", "energy_meV_per_magnetic_atom": 1.6}]}, "ground_state": {"method": "r²SCAN", "program": "dft", "energy_above_hull_meV_per_atom": 40}, "notes_on_the_results": {"notes": ["By their coarse meshes of k-points, the list's energies can be several meV off.", "The polarisation is averaged over about 0.1 eV, and is negative since it favours the minority spin.", "The magnetic order is undecided, since the lowest states are too close to rank with confidence. One of them has opposed spins and no net moment, and the values are for another. DFT often gives a metal weak moments that the real one lacks, so this one's may not be real.", "This is the lowest state found from seven collinear starts. The list's distances and energies, per magnetic atom, are from rougher runs with fewer k-points, on the structure relaxed from parallel spins. With the full k-points, and relaxed only where that promised a gain, the best other state lies 0.1 meV per magnetic atom higher. The atoms that count as magnetic here are 3/5 of the Ru."]}}